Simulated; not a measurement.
{"formula": "CaBiO3", "space_group": "C2/m", "property": "spin–orbit splittings at the band edges", "method": {"name": "r²SCAN with spin–orbit coupling", "program": "dft", "known_error": "In our tests on 11 semiconductors with no atom heavier than tellurium, r²SCAN's split-off energies were typically 5% under the measured ones (in Carrier and Wei, arXiv:cond-mat/0403409), while its gaps are usually too narrow, and its spin splittings have had only one test against measurement (Sakano et al., arXiv:1205.3005)."}, "notes": ["The bands, and so the gap, were made self-consistent with spin–orbit coupling, with no atom moved.", "The crystal has an inversion, which with time reversal keeps every level twofold, so no band's spins are split.", "Coordinates of k are in the reciprocal axes of the conventional cell."], "structure": {"cell": {"a": 10.155, "b": 5.992, "c": 5.847, "beta": 123.99}, "sites": [["Ca", "4i", 0.2483, 0, 0.7111], ["Bi", "2a", 0, 0, 0], ["Bi", "2d", 0, 0.5, 0.5], ["O", "4i", 0.2677, 0, 0.1259], ["O", "8j", 0.0807, 0.2572, 0.3452]], "relaxed_in": "r²SCAN", "starting_structure": "a calculated one from the Alexandria database"}, "values": {"r²SCAN_gap_without_the_coupling_eV": 0.82, "r²SCAN_gap_with_the_coupling_eV": 0.76, "valence_top_at": "near k = (0.01, 0.48, −0.5)", "conduction_bottom_at": "zone-boundary point k = (0, 0, 0.5)", "valence_spin_splitting_meV": 0, "valence_spin_splitting_coefficient_α_eV_Å": 0, "conduction_spin_splitting_meV": 0, "conduction_spin_splitting_coefficient_α_eV_Å": 0}, "ground_state": {"method": "r²SCAN", "program": "dft", "energy_above_hull_meV_per_atom": 61, "magnetic_order": "none"}, "notes_on_the_results": {"notes": ["Without the coupling, neither edge is a threefold level that lies clear of the other bands, so no split-off energy is given.", "The remaining notes are on the crystal's structure and ground state.", "The crystal lies 61 meV per atom above another structure of this formula, one from OQMD in space group R3.", "At its size, the gap in r²SCAN is typically 20 to 40% too narrow, by our tests, and can be under half the real one."]}, "run_times": {"this_property": ["r²SCAN+SOC single point with band energies (10 atoms, 105 k-points, with a search for the band edges over many further k-points): 14 s on 16 vCPUs (AMD EPYC)."]}}